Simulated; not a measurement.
{"formula": "CaMgCdCl6", "space_group": "P-31c", "property": "relaxed structure and formation energy", "method": {"name": "r²SCAN+rVV10", "program": "dft"}, "notes": ["A learned potential took the relaxation's first steps, and DFT finished it. No distortion of lower symmetry was looked for, except any that an order of spins or orbitals brings, so the crystal may be unstable against one.", "The hull is built from a list of measured and predicted phases of these elements, in the same method. Most of those were relaxed by a learned potential and then loosely by DFT, which in a few left the potential's cell as it was.", "The formation energy is relative to fcc Ca, hcp Mg, hcp Cd and Cl₂ molecules.", "Our list of phases has no other structure of this formula, so none was compared.", "The gap of a halide in r²SCAN+rVV10 is typically 25 to 35% too narrow, by our tests."], "structure": {"cell": {"a": 6.501, "c": 11.916}, "sites": [["Ca", "2b", 0, 0, 0], ["Mg", "2c", "1/3", "2/3", 0.25], ["Cd", "2d", "2/3", "1/3", 0.25], ["Cl", "12i", 0.0143, 0.3564, 0.1293]], "relaxed_in": "r²SCAN+rVV10", "before_relaxation": {"source": "a calculated one from the Alexandria database", "space_group": "P-31c", "cell": {"a": 6.601, "c": 12.113}, "sites": [["Ca", "2b", 0, 0, 0], ["Mg", "2c", "1/3", "2/3", 0.25], ["Cd", "2d", "2/3", "1/3", 0.25], ["Cl", "12i", 0.0154, 0.3561, 0.1305]]}}, "values": {"formation_energy_eV_per_atom": -2.144, "energy_above_hull_meV_per_atom": 12, "cohesive_energy_eV_per_atom": 3.61, "band_gap_eV": 5.03, "gap_is_direct": true, "least_direct_gap_eV": 5.03, "density_g_per_cm3": 2.97, "volume_Å3_per_atom": 24.23, "magnetic_order": "none", "dimensions_of_bonding": 3, "is_polar": false, "nearest_neighbours_Å": {"Mg–Cl": 2.5, "Cd–Cl": 2.62, "Ca–Cl": 2.75}, "neighbours": {"Ca": "6 Cl at 2.75 Å [CaCl₆ octahedron]", "Mg": "6 Cl at 2.50 Å [MgCl₆ octahedron]", "Cd": "6 Cl at 2.62 Å [CdCl₆ octahedron, angles 83 to 93°]", "Cl": "1 Mg at 2.50 Å, 1 Cd at 2.62 Å and 1 Ca at 2.75 Å"}, "shortest_distances_of_other_pairs_Å": {"Mg–Cd": 3.75}, "lowest_mixture_of_other_formulas": [{"formula": "CdCl2", "space_group": "R-3m", "share_of_atoms": 0.333, "formation_energy_eV_per_atom": -1.429, "structure_is_from": "the Materials Project"}, {"formula": "MgCl2", "space_group": "R-3m", "share_of_atoms": 0.333, "formation_energy_eV_per_atom": -2.229, "structure_is_from": "the Materials Project"}, {"formula": "CaCl2", "space_group": "Pbca", "share_of_atoms": 0.333, "formation_energy_eV_per_atom": -2.808, "structure_is_by_analogy": true}], "energy_above_that_mixture_meV_per_atom": 12}, "notes_on_the_results": {"notes": ["Through its 6 Cl, Ca shares corners with 6 Mg and 6 Cd. Through its 6 Cl, Mg shares edges with 3 Cd, and corners with 6 Ca. Through its 6 Cl, Cd shares edges with 3 Mg, and corners with 6 Ca.", "The CaCl₂ in the mixture lies 10 meV per atom below a measured form, which is in space group Pnnm (COD 1011280).", "No moments survive from a start with parallel spins.", "The band gap is direct, at Γ."], "on_the_method": {"known_error": "On compounds with a large volume per atom in our tests, it missed measured formation enthalpies by 0.06 eV per atom and volumes by 1.7% on average. Its competing phases and elements may have used any of our builds. Put on one zero, their energies agreed within 0.13 meV per atom in nine of ten, but about one magnetic run in fifty ended in another state."}}, "run_times": {"relaxation_and_ground_state": ["The learned potential PET-MAD, first guess at the structure, which DFT may not use (18 atoms): 13 s on 4 vCPUs (Intel Xeon).", "r²SCAN+rVV10 single point (18 atoms, 32 k-points, spin-polarised): 27 s on 4 vCPUs (Intel Xeon).", "r²SCAN+rVV10 single point (18 atoms, 144 k-points): 12 s on 16 vCPUs (Intel Xeon).", "r²SCAN+rVV10 relaxation (18 atoms, 32 k-points, 5 steps): 9 s on 16 vCPUs (Intel Xeon).", "r²SCAN+rVV10 single point with band energies (18 atoms, 32 k-points, bands at 30 k-points): 6 s on 16 vCPUs (Intel Xeon).", "r²SCAN+rVV10 single point with band energies (18 atoms, 32 k-points, bands at 11 k-points): 23 s on 4 vCPUs (Intel Xeon).", "Together these used 11 vCPU-minutes."]}}